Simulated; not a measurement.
{"formula": "Na2Cr2O7", "space_group": "P-1", "property": "Bader charges", "method": {"name": "r²SCAN, with Bader's analysis of the density", "program": "our DFT code", "known_error": "In our tests on over 100 crystals, our DFT code's and VASP's mean charges of an element differed by 0.01 e in the median, and by about 0.3 e at most, in perchlorates, where our DFT code's match a calculation with all the electrons."}, "notes": ["Sites are numbered by element in the order of the structure's list, and are given only where an element's atoms differ by 0.05 e or more.", "A Bader charge is not an oxidation state: in a salt it's usually smaller, and in an alloy it also counts how the atoms share the space.", "Our own script averages the atoms' charges, and gives any maximum of the density on a bond between two like atoms of a non-metal or metalloid to those atoms.", "The remaining notes are on the crystal's structure and ground state.", "In a chromate or an alkali metal's vanadate, the gap in r²SCAN can be too wide, as four were by 15 to 23% in our tests."], "values": {"mean_charges_e": {"Na": 0.91, "Cr": 2.19, "O": -0.89}, "charges_of_unlike_sites_e": {"O1": -1.02, "O2": -0.86, "O3": -0.86, "O4": -0.87, "O5": -0.84, "O6": -0.88, "O7": -0.88, "O8": -0.86, "O9": -0.85, "O10": -0.89, "O11": -0.86, "O12": -0.84, "O13": -0.84, "O14": -1.05}, "mean_basin_volumes_Å3": {"Na": 8.7, "Cr": 7.3, "O": 17.7}}, "structure": {"cell": {"a": 7.698, "b": 9.252, "c": 9.936, "alpha": 75.97, "beta": 70.97, "gamma": 70.38}, "sites": [["Na", "2i", 0.0254, 0.0982, 0.2382], ["Na", "2i", 0.033, 0.2663, 0.8547], ["Na", "2i", 0.4682, 0.7897, 0.3194], ["Na", "2i", 0.473, 0.3921, 0.2788], ["Cr", "2i", 0.1719, 0.5899, 0.5813], ["Cr", "2i", 0.2059, 0.1565, 0.4915], ["Cr", "2i", 0.2979, 0.3735, 0.0343], ["Cr", "2i", 0.3207, 0.9091, 0.9478], ["O", "2i", 0.0723, 0.3337, 0.4125], ["O", "2i", 0.0929, 0.1206, 0.6578], ["O", "2i", 0.1164, 0.311, 0.0603], ["O", "2i", 0.1442, 0.8637, 0.9327], ["O", "2i", 0.2062, 0.4154, 0.664], ["O", "2i", 0.2265, 0.0223, 0.4049], ["O", "2i", 0.2296, 0.6956, 0.6575], ["O", "2i", 0.2392, 0.5248, 0.1095], ["O", "2i", 0.2933, 0.914, 0.114], ["O", "2i", 0.3012, 0.5926, 0.4164], ["O", "2i", 0.3304, 0.0753, 0.8537], ["O", "2i", 0.3988, 0.4066, 0.8658], ["O", "2i", 0.4102, 0.1793, 0.4748], ["O", "2i", 0.4664, 0.2324, 0.1197]], "relaxed_in": "r²SCAN", "starting_structure": "a calculated one from the Materials Project"}, "ground_state": {"method": "r²SCAN", "program": "our DFT code", "energy_above_hull_meV_per_atom": 0, "magnetic_order": "none"}, "run_times": {"this_property": ["Our DFT code, r²SCAN single point with Bader charges (44 atoms, 80 k-points): 54 s on 16 vCPUs (AMD EPYC)."]}}